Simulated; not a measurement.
{"formula": "Ag2CuMnO4", "space_group": "P2/m", "property": "lattice thermal conductivity", "of": {"temperature_K": 600}, "method": {"name": "the phonons' Boltzmann equation with three-phonon, four-phonon and isotope scattering but none by spins, and wave-like tunnelling between branches, on forces from r²SCAN+U", "program": "The DFT code, phono3py 4.13 and FourPhonon 1.3, with our own scripts for the force constants", "known_error": "In our test of r²SCAN near 300 K on 44 crystals that are bonded in three dimensions, it lay typically 13% above single crystals' measured values and 50% above polycrystals', and one in ten was off by a factor of 2. None of those was a metal or a magnet, or held hydrogen."}, "notes": ["The crystal is taken as perfectly ordered, and any mixing of its elements on one kind of site, as in a solid solution, would usually lower the conductivity, and greatly if their masses differ widely.", "The conductivity is a mean over directions, for the perfect lattice as it is at 0 K, whether or not that survives to this temperature.", "The force constants were fitted to the forces in 86 randomly displaced supercells, with Born charges found by perturbation theory with PBEsol+U, on the crystal as relaxed in that, with a U of 7 eV on Cu and 3.9 eV on Mn.", "The forces are those of the antiferromagnetic state that was calculated, at 0 K. Heat that the spins carry is left out, and so is their scattering of phonons. That scattering would lower the lattice's part, above all where the spins are disordered. In our test at 300 K, MnF₂, MnO and MnTe, and NiO and Fe₂O₃ with a U, came out at 0.7 to 1.4 times their measured conductivities, but Cr₂O₃ at 3.4 times.", "The strongest bonds set the cubic forces' share, which says little of a loosely held atom.", "The carriers' medians are weighted by the heat that each mode carries, and that of the free path needn't be the product of the other two. These medians follow whichever modes still carry the heat, so more scattering can raise them.", "The carriers' speed along a direction is only its part that way, and the figures that name no direction are of the mean.", "Branches are counted from the lowest at each wavevector.", "The phonons' mesh has 1,377 wavevectors, and a listed mode's share of the heat is that of all its equivalent wavevectors together. The modes nearest Γ also stand for the longer waves that the mesh misses, so their shares, and those of the lowest frequencies, depend on the mesh. The four-phonon rates are sampled at random, so the lifetime and share of a mode that is scattered mostly that way can be far off.", "Tunnelling between branches is in the conductivity, and is left out of the shares of the heat and of the medians.", "An element's sites are numbered in the order in which the structure lists them.", "The heat capacity and the diffusivity too are the vibrations' alone.", "Wavevectors q are in the reciprocal axes of the conventional cell.", "The remaining notes are on the crystal's structure and ground state.", "r²SCAN binds monovalent Cu in oxides too weakly against divalent Cu and the metal, by about 0.1 eV for each Cu atom in our test against measurement. So it makes Cu₂O unstable against CuO and Cu, though the real one is stable.", "r²SCAN+U can choose the wrong magnetic order, or give one to a crystal that really has none."], "caution": "The crystal's structure or ground state is in some doubt; see the notes after the results.", "structure": {"cell": {"a": 5.434, "b": 2.9, "c": 6.46, "beta": 109.58}, "sites": [["Ag", "1a", 0, 0, 0], ["Ag", "1e", 0.5, 0.5, 0], ["Cu", "1f", 0, 0.5, 0.5], ["Mn", "1g", 0.5, 0, 0.5], ["O", "2m", 0.1261, 0, 0.353], ["O", "2n", 0.4552, 0.5, 0.6742]], "relaxed_in": "r²SCAN+U (U = 1.7 eV on Mn)", "starting_structure": "a calculated one from the Materials Project"}, "values": {"conductivity_W_per_m_K": 5.7, "conductivity_by_axis_W_per_m_K": {"a": 3.0, "b": 8.7, "c": 5.9}, "principal_conductivities_W_per_m_K": [2.6, 5.9, 8.7], "isotopically_pure_conductivity_W_per_m_K": 5.8, "conductivity_in_100_nm_grains_W_per_m_K": 4.8, "conductivity_by_axis_within_one_100_nm_grain_W_per_m_K": {"a": 2.5, "b": 7.7, "c": 4.6}, "frequency_below_which_heat_is_carried_in_100_nm_grains_cm-1": {"50%": 126, "90%": 352}, "percent_of_heat_by_the_lowest_three_branches_in_100_nm_grains": 34, "lattice_thermal_diffusivity_mm2_per_s": 1.8, "isochoric_heat_capacity_MJ_per_m3_K": 3.24, "heat_carriers": {"median_free_path_nm": 7.0, "median_speed_km_per_s": 2.9, "median_lifetime_ps": 2.6, "percent_of_heat_capacity_that_carries_half_the_heat": 3.8}, "heat_carriers_along_the_best_direction": {"median_speed_km_per_s": 2.4, "median_lifetime_ps": 1.9, "percent_of_heat_capacity_that_carries_half_the_heat": 4.1}, "heat_carriers_along_the_worst_direction": {"median_speed_km_per_s": 1.7, "median_lifetime_ps": 3.2, "percent_of_heat_capacity_that_carries_half_the_heat": 1.0}, "frequency_below_which_heat_is_carried_cm-1": {"50%": 109, "90%": 308}, "percent_of_heat_by_frequency_cm-1": {"0 to 50": 32, "50 to 100": 15, "100 to 150": 20, "150 to 200": 12, "200 to 250": 6, "250 to 300": 4, "300 to 350": 2, "350 to 400": 2, "400 to 450": 1, "450 to 500": 1, "over 500": 4}, "percent_of_heat_by_branch": {"1": 16, "2": 17, "3": 11, "4": 2, "5": 4, "6": 7, "7 to 24": 43}, "modes_that_carry_the_most_heat": [{"branch": 3, "at": "q = (0, 0, 1/9)", "equivalent_wavevectors": 2, "frequency_cm-1": 45, "speed_km_per_s": 7.3, "lifetime_ps": 14, "percent_of_heat": 1.4}, {"branch": 2, "at": "q = (1/9, 1/17, −1/9)", "equivalent_wavevectors": 4, "frequency_cm-1": 33, "speed_km_per_s": 4.0, "lifetime_ps": 22, "percent_of_heat": 1.3}, {"branch": 2, "at": "q = (0, 1/17, 1/9)", "equivalent_wavevectors": 4, "frequency_cm-1": 36, "speed_km_per_s": 3.6, "lifetime_ps": 26, "percent_of_heat": 1.3}, {"branch": 1, "at": "q = (1/9, 1/17, 0)", "equivalent_wavevectors": 4, "frequency_cm-1": 16, "speed_km_per_s": 4.0, "lifetime_ps": 20, "percent_of_heat": 1.2}, {"branch": 1, "at": "q = (1/9, 0, 0)", "equivalent_wavevectors": 2, "frequency_cm-1": 13, "speed_km_per_s": 4.7, "lifetime_ps": 24, "percent_of_heat": 1.2}, {"branch": 1, "at": "q = (2/9, 1/17, −1/9)", "equivalent_wavevectors": 4, "frequency_cm-1": 30, "speed_km_per_s": 4.3, "lifetime_ps": 22, "percent_of_heat": 1.2}, {"branch": 1, "at": "q = (0, 1/17, 0)", "equivalent_wavevectors": 2, "frequency_cm-1": 10, "speed_km_per_s": 1.5, "lifetime_ps": 220, "percent_of_heat": 1.2}, {"branch": 2, "at": "q = (0, 2/17, 1/9)", "equivalent_wavevectors": 4, "frequency_cm-1": 45, "speed_km_per_s": 5.1, "lifetime_ps": 15, "percent_of_heat": 1.1}], "heat_capacity_weighted_anharmonic_linewidth_percent_of_frequency": 3.6, "that_linewidth_without_four_phonon_scattering_percent": 2.1, "cubic_forces_at_classical_thermal_displacements_percent_of_harmonic": 23, "four_phonon_percent_of_heat_carrying_phonons_scattering": 24, "tunnelling_percent_of_conductivity": 6}, "ground_state": {"method": "r²SCAN+U", "program": "dft", "energy_above_hull_meV_per_atom": 5, "magnetic_order": "antiferromagnetic", "kind_of_order_is_decided_in_this_method": false}, "notes_on_the_results": {"notes": ["The direction of the lowest principal value lies along the normal to b and c.", "The conductivity would be 62% higher without four-phonon scattering, and 2% lower in the relaxation-time approximation. The rise without four-phonon scattering is more than those collisions' share suggests, partly since it rests on modes with little other scattering, which are sampled coarsely.", "Our own correction for the longest sound waves, which phono3py's mesh samples poorly, gives 7% of the conductivity.", "The grains' walls are taken to scatter every phonon. The conductivity in grains includes 0.37 W/(m K) of tunnelling, which was calculated again with the walls' scattering added to the modes' widths. The values by axis within one grain include tunnelling.", "Tunnelling isn't calculated again for the mean values without four-phonon scattering and with one isotope of each element, but is held at 0.37 W/(m K).", "By the fitted force constants, the lowest optical mode at Γ is 69 cm⁻¹, moving the atoms mostly along b, with 99% of its kinetic energy on Ag (55% on Ag1 and 44% on Ag2); and the lowest mode of the waves that double the cell, at q = (0, 0, 1/2), is 34 cm⁻¹, moving the atoms mostly along a, with 36% of its kinetic energy on O (19% on O2 and 17% on O1), 35% on Cu and 29% on Mn. Under 40 cm⁻¹ the fit can be off by tens of cm⁻¹, and can hide a weak instability. A mode can be low because its atoms are heavy, so these shares needn't show which atom is held most loosely.", "A separate calculation of its harmonic spectrum, by frozen waves, found no imaginary mode at its own wavevectors.", "The remaining notes are on the crystal's structure and ground state.", "The crystal lies 5 meV per atom above another structure of this formula, one from our own calculations in space group C2/m.", "The magnetic order is undecided, since the lowest states are too close to rank with confidence.", "The gap depends on the order: in r²SCAN+U and on the same k-points, another state, with a net moment of 2.0 μB per formula unit, has no gap.", "The crystal has moments on Cu, which has no U, and in our tests on such compounds the gap in r²SCAN+U was typically a third of HSE06's."]}, "run_times": {"this_property": ["Drawing of randomly displaced supercells: 2 s on 4 vCPUs (AMD EPYC).", "r²SCAN+U single point, 90 runs (spin-polarised): from 31 s (48 atoms, 24 k-points) to 7.7 min (80 atoms, 60 k-points) on 16 vCPUs (AMD EPYC), summing to 2.8 h.", "PBEsol+U single point, 4 runs (16 atoms, spin-polarised): from 9 s (30 k-points, light settings) to 16 s (48 k-points) on 4 vCPUs (AMD EPYC), summing to 49 s.", "PBEsol+U single point, 2 runs (16 atoms, spin-polarised): 13 s (192 k-points) and 16 s (240 k-points) on 16 vCPUs (AMD EPYC).", "PBEsol+U search for the lowest filling of the orbitals, 2 runs (16 atoms, 18 k-points, spin-polarised, light settings): 8 to 9 s each on 4 vCPUs (AMD EPYC).", "PBEsol+U relaxation (16 atoms, 96 k-points, spin-polarised, 6 steps): 19 s on 16 vCPUs (AMD EPYC).", "PBEsol+U single point with band energies, 2 runs (16 atoms, 192 k-points, spin-polarised): 18 s (bands at 21 k-points) and 30 s (bands at 211 k-points) on 16 vCPUs (AMD EPYC).", "PBEsol+U DFPT permittivity and Born charges with their ground state (16 atoms, 192 k-points, further k-points of its own for the field's response, spin-polarised): 1.9 min on 16 vCPUs (AMD EPYC).", "phono3py and FourPhonon, phonon Boltzmann transport with three-phonon scattering and randomly sampled four-phonon processes, after a fit of force constants to given forces (8 atoms, 1,377 three-phonon q-points): 11 min on 16 vCPUs (AMD EPYC).", "Together these used 48 vCPU-hours."]}}